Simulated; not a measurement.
{"formula": "Mg2Ru2Ga", "space_group": "P4/mbm", "property": "electric field gradients and quadrupole couplings", "method": {"name": "r²SCAN", "program": "dft", "known_error": "In our tests on 74 crystals, none a known magnet or with a U, 83 quadrupole couplings lay typically 10% from the measured ones, but small ones can be far off, and in four salts with nearly degenerate d orbitals Fe's Mössbauer splittings were mostly 1.6 to 3 times too large."}, "notes": ["The gradients are for atoms at rest. Vzz is the tensor's principal value of largest size. A coupling is the size of eQVzz/h, for the isotope's tabulated quadrupole moment Q (Stone, IAEA, INDC(NDS)-0833, 2021).", "The gradients are those of the magnetic state, whose order, uneven filling of the orbitals or slight distortion can give a site a gradient or an asymmetry that the structure's symmetry forbids. Where it makes a site's atoms differ, the largest is given. An NQR line leaves out the hyperfine field of that order, which would split it.", "The remaining notes are on the crystal's structure and ground state.", "r²SCAN can give a metal moments that are too large, or that the real one lacks, and can choose the wrong order."], "caution": "Some of these results are doubtful; see the notes after them.", "values": {"sites": {"Mg": {"Vzz_1e21_V_per_m2": 1.96, "asymmetry": 0.69, "isotope": "25Mg", "quadrupole_coupling_size_MHz": 9.45, "highest_NQR_line_MHz": 2.63}, "Ru": {"Vzz_1e21_V_per_m2": -7.52, "asymmetry": 0.67, "isotope": "101Ru", "quadrupole_coupling_size_MHz": 83.6, "highest_NQR_line_MHz": 23.4}, "Ga": {"Vzz_1e21_V_per_m2": 16.4, "asymmetry": 0.0, "Vzz_axis": "along c", "isotope": "69Ga", "quadrupole_coupling_size_MHz": 67.9, "highest_NQR_line_MHz": 34.0}}}, "structure": {"cell": {"a": 6.314, "c": 4.217}, "sites": [["Mg", "4g", 0.1661, 0.6661, 0], ["Ru", "4h", 0.3646, 0.8646, 0.5], ["Ga", "2b", 0, 0, 0.5]], "relaxed_in": "r²SCAN", "starting_structure": "a calculated one from the Alexandria database"}, "ground_state": {"method": "r²SCAN", "program": "dft", "energy_above_hull_meV_per_atom": 68, "magnetic_order": "ferromagnetic"}, "notes_on_the_results": {"notes": ["By Löwdin's projections, Ga's p orbital along the axis of Vzz holds 0.75 electrons, and the two across it 0.97 each on average. These counts move charge from anions to cations, so they compare only between sites with like neighbours, and to about 0.03 electron. In our tests such counts followed large changes of a gradient, but not always those of about 10%.", "At Mg and Ru, a coarser mesh of k-points may change the gradient by up to a quarter, or by 0.04 × 10²¹ V/m² where it is small.", "The remaining notes are on the crystal's structure and ground state.", "The ground state leaves out spin–orbit coupling, which is strong on Ru, and can change or remove the moments, and with them the order and any gap."]}, "run_times": {"this_property": ["r²SCAN single point with electric field gradients, 2 runs (10 atoms, spin-polarised): 28 s (1,078 k-points) and 50 s (2,268 k-points) on 16 vCPUs (AMD EPYC).", "r²SCAN single point (10 atoms, 512 k-points, spin-polarised): 64 s on 4 vCPUs (AMD EPYC).", "Together these used 25 vCPU-minutes."]}}